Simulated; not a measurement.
{"step": "SiHOCH(CH2N(CH3)2)(CH3)* → dmap* + SiH*", "abbreviations": {"dmap": "1-dimethylamino-2-propoxide, C5H12NO"}, "face": "Cu(111)", "about": "Part of a network of reactions for the thermal atomic layer deposition of Cu on itself. The slab was cut from the crystal at rev-vdW-DF2's lattice (a = 3.608 Å), and is 6.2 Å thick, with its lowest 50% of atoms held. In rev-vdW-DF2's tests of this slab with Cl, CO and an adatom, a finer k-mesh than the energies' moved an energy of adsorption by up to 0.02 eV (1.4%), a wider cell (where the site was the same) by 0.03 eV (2.2%), and more held layers by 0.04 eV (3.0%), where the percentages are of those energies' mean size.", "method": "Plane-wave PAW DFT in our DFT code. rev-vdW-DF2 made the structures and vibrations, from starts that learned potentials proposed, and r²SCAN+rVV10, optB88-vdW and RPBE are single points on those structures. optB88-vdW is close kin to rev-vdW-DF2, so their agreement shows little, and RPBE has no dispersion, so it binds large fragments too weakly. A star marks what is adsorbed. Each fragment is alone in its cell on a clean face, where a film that grows is crowded and rough. Energies are electronic, with no zero-point energy unless they say so. The slab is Cu64, with its lowest 32 atoms held, in a cell of 0.90 nm² by 25 Å, with a dipole correction. Its k-mesh is 2×2 shifted for structures and 4×4 shifted for energies, which are extrapolated from a Gaussian smearing of 0.2 eV. Each energy had a search for lower electronic states. rev-vdW-DF2's also tested for a magnet, and the other methods have spin only where it found one. Wavenumbers are with the slab held still, so by the reduced mass the stretch of a bond to one of its atoms is too low, by up to about half where that atom is much the lighter. Reactants and products are each at their lowest found, and apart, from runs that aren't among those timed here. Atoms count as bonded within 1.22 times the sum of their covalent radii plus 0.1 Å, and hollows of different stacking aren't told apart.", "search": "The learned potential PET-MAD began 18 scans and 40 guesses with the bonds half made, and refined the lowest, which it also tried at 24 other places. Another learned potential climbed from 32 copies of the lowest tops. DFT tried 3 of the lowest paths, and a lower one may exist. Moves between sites and conformers are taken to be faster than the step. One calculator jumped between all these structures, which is the likely cause of any warning on its trajectory's energy.", "known_errors": ["Against 15 barriers of small molecules on Ru, Rh, Ir and NiAl, derived from measurements (three are those of functionals that match molecular beams, one of them RPBE), the mean absolute error was 0.41 eV (46% of the mean size) in rev-vdW-DF2, 0.50 (55%) in r²SCAN+rVV10, 0.35 (39%) in optB88-vdW and 0.16 (18%) in RPBE. On average rev-vdW-DF2 put the 7 from the gas 0.56 eV (77%) too low, the 5 splittings on the surface 0.29 eV (31%) too low and the 3 recombinations 0.28 eV (22%) too high. In rev-vdW-DF2, 29 differences between them of over 0.2 eV (0.87 on average) were 58% off, and 86% had the right sign. So rev-vdW-DF2 missed our pass mark (0.2 eV and 25%, with differences under 50% off and 85% right in sign). RPBE met it. Trends between faces are barely tested. No measured case had a halogen, a precursor or a large ligand, or was on Mo or a silicide.", "A random 162 steps were searched again on PET-MAD alone, about three times as hard and from another seed. In rev-vdW-DF2 its top was over 0.1 eV lower (about 14% of a typical barrier) in 24, and that much higher in 11. Only 10 of the lower ones were converged saddles that lead to the products, and those were at most 0.5 eV lower.", "As a test of the program alone, VASP made r²SCAN+rVV10 single points on the same structures for 1099 steps of smaller fragments without spin. Its barriers differed from our DFT code's by a mean 0.004 eV (0.6% of their mean size), and by at most 0.03."], "outcome": "The top is a saddle that was converged on DFT's forces, with a negative curvature along its mode. DFT relaxations from its two sides gave the structures before and after it. Those could stop at 0.05 eV/Å, so either may be a shelf and no true minimum.", "top_above_the_reactants_eV": {"rev-vdW-DF2": 1.16, "r²SCAN+rVV10": 1.05, "optB88-vdW": 1.18, "RPBE": 1.43, "range": "0.38 eV, 32% of their mean size (0.13 eV without RPBE)"}, "reaction_energy_eV": {"rev-vdW-DF2": 0.71, "r²SCAN+rVV10": 0.46, "optB88-vdW": 0.75, "RPBE": 0.94, "range": "0.48 eV, 67% of their mean size (0.29 eV without RPBE)", "signs": "agree"}, "rates": {"about": "By transition-state theory, at kT/h over the highest in free energy of the top and the two sides, with no tunnelling, diffusion or count of equivalent paths. Where two fragments meet, a constant is per site, and is to be multiplied by both coverages. The adsorbate's atoms vibrate harmonically on a rigid slab, with imaginary modes and those under 50 cm⁻¹ raised to that, which understates the entropy of what is loosely bound.", "°C": [200, 300, 400], "forward": {"rev-vdW-DF2_zero_point_change_to_the_top_eV": -0.04, "rev-vdW-DF2_prefactor_over_the_top_at_300_°C_per_s": "2.0e+12", "log10_rate_constant_per_s": {"rev-vdW-DF2": [0.3, 2.4, 3.9], "r²SCAN+rVV10": [1.5, 3.4, 4.8], "optB88-vdW": [0.1, 2.2, 3.8], "RPBE": [-2.6, 0.1, 1.9], "range": [4.1, 3.3, 2.9], "range_without_RPBE": [1.4, 1.2, 1.0]}}, "backward": {"rev-vdW-DF2_zero_point_change_to_the_top_eV": -0.02, "rev-vdW-DF2_prefactor_over_the_top_at_300_°C_per_s": "4.1e+12", "log10_rate_constant_per_s": {"rev-vdW-DF2": [8.0, 8.8, 9.4], "r²SCAN+rVV10": [6.5, 7.6, 8.4], "optB88-vdW": [8.1, 8.9, 9.5], "RPBE": [7.6, 8.5, 9.1], "range": [1.6, 1.3, 1.1], "range_without_RPBE": [1.6, 1.3, 1.1]}}}, "in_rev-vdW-DF2": {"apart": {"SiHOCH(CH2N(CH3)2)(CH3)*": "Si to 3 Cu", "dmap*": "O to 3 Cu; N to 1 Cu", "SiH*": "Si to 3 Cu"}, "along_the_path": {"before": {"eV_against_the_top_on_the_structures_mesh": -0.92, "parting_O19–Si20_Å": 1.68, "bonded": "Si to 3 Cu"}, "top": {"eV_against_the_top_on_the_structures_mesh": 0.0, "parting_O19–Si20_Å": 2.65, "bonded": "N to 1 Cu; O to 2 Cu; Si to 3 Cu"}, "after": {"eV_against_the_top_on_the_structures_mesh": -0.3, "parting_O19–Si20_Å": 3.63, "bonded": "O to 3 Cu; Si to 4 Cu"}}, "at_the_top": {"bonds_to_the_slab_Å": {"N10–Cu(s)": [2.27], "O19–Cu(s)": [2.05, 2.16], "Si20–Cu(s)": [2.21, 2.29, 2.32]}, "own_bonds_Å": {"C1–C5": 1.53, "C5–C7": 1.53, "C7–N10": 1.48, "N10–C11": 1.48, "N10–C15": 1.48, "C5–O19": 1.42, "Si20–H21": 1.51}, "bader_charge_e": -0.24, "bader_charges_e": {"C1": 0.01, "C5": 0.52, "C7": 0.29, "N10": -0.93, "C11": 0.29, "C15": 0.29, "O19": -1.07, "Si20": 0.93}, "work_function_eV": {"clean": 5.02, "with_it": 3.77}, "d_band_centre_of_the_bonded_atoms_when_clean_eV": -2.44, "largest_move_of_a_slab_atom_Å": 0.24, "wavenumbers_cm-1": "60i 63 66 71 135 140 182 191 204 210 225 251 297 317 331 340 363 368 440 459 501 508 539 813 837 899 917 991 1008 1037 1067 1078 1113 1148 1165 1223 1261 1291 1313 1344 1355 1381 1401 1416 1421 1425 1429 1436 1441 1447 2036 2844 2865 2869 2875 2918 2922 2963 2980 2991 3002 3013 3024", "structure_Å": "C1 0.00 0.00 3.46; H2 -0.28 1.06 3.41; H3 0.89 -0.15 2.83; H4 0.26 -0.24 4.50; C5 -1.15 -0.87 2.96; H6 -2.03 -0.69 3.61; C7 -0.75 -2.34 3.07; H8 0.22 -2.50 2.57; H9 -0.62 -2.57 4.15; N10 -1.72 -3.31 2.50; C11 -1.29 -4.66 2.93; H12 -1.33 -4.74 4.04; H13 -0.27 -4.86 2.59; H14 -1.96 -5.42 2.50; C15 -3.08 -3.08 3.01; H16 -3.09 -3.10 4.12; H17 -3.75 -3.86 2.64; H18 -3.46 -2.11 2.66; O19 -1.51 -0.51 1.64; Si20 -2.96 1.71 1.62; H21 -2.91 1.54 3.12; Cu(s) -1.63 -3.25 0.23; Cu(s) -0.30 -1.00 0.06; Cu(s) -2.94 -1.00 0.10; Cu(s) -2.85 3.45 0.10; Cu(s) -1.50 1.30 -0.08; Cu(s) -4.29 1.13 -0.04"}}, "run_times": ["a search for a fragment's poses with the learned potential PET-MAD (85 atoms): 711 s on 16 vCPUs (Intel Xeon).", "a search for a step's saddles with the learned potential PET-MAD (85 atoms): 871 s on 16 vCPUs (Intel Xeon).", "rev-vdW-DF2 search for a saddle and its ends in our DFT code, with the learned potential PET-MAD choosing the steps (85 atoms): 707 s on 16 vCPUs (AMD EPYC).", "rev-vdW-DF2 relaxation of a slab in our DFT code (64 atoms): 33 s on 16 vCPUs (AMD EPYC).", "rev-vdW-DF2 single point on a slab in our DFT code, with a search for lower electronic states, 3 runs (64 to 85 atoms): 22 to 953 s each on 16 vCPUs (AMD EPYC, Intel Xeon).", "r²SCAN+rVV10 single point on a slab in our DFT code, with a search for lower electronic states, 2 runs (64 to 85 atoms): 210 to 291 s each on 16 vCPUs (AMD EPYC, Intel Xeon).", "optB88-vdW single point on a slab in our DFT code, with a search for lower electronic states, 2 runs (64 to 85 atoms): 73 to 128 s each on 16 vCPUs (AMD EPYC, Intel Xeon).", "RPBE single point on a slab in our DFT code, with a search for lower electronic states, 2 runs (64 to 85 atoms): 50 to 174 s each on 16 vCPUs (AMD EPYC, Intel Xeon).", "searches for saddles and their ends with a learned potential, and not DFT (85 atoms): 23 s on one shared H100.", "rev-vdW-DF2 force constants of an adsorbate by finite differences in our DFT code, 4 runs (85 atoms): 478 to 1,430 s each on 16 vCPUs (AMD EPYC, Intel Xeon)."]}